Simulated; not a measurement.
{"material": "amorphous Si₈₁Sr₁₉ oxynitride with 38% N", "nominal_atomic_percent": {"N": 22.93, "O": 37.41, "Si": 32.13, "Sr": 7.54}, "how_its_cells_were_made": "The learned potential PET-MAD-S 1.6 cooled 6 melts of about 98 atoms (starting temperature 3800 to 4400 K) at 83 to 97 K/ps, with its pressure corrected to DFT's, to 45% of their starting temperature, and then to 300 K in a few ps. VASP, in r²SCAN+rVV10 without spin, then relaxed each glass's atoms and volume at 0 K. Springs kept the hot anions from pairing. So fast a quench leaves more disorder than a real glass has, and the composition may really crystallise or unmix.", "cell": "Number 4 of 6. One cell's values scatter about the glass's.", "atoms_in_the_cell": {"N": 22, "O": 37, "Si": 31, "Sr": 8}, "structure": {"method": "A learned potential's quench, last relaxed in r²SCAN+rVV10 by our DFT code.", "cubic_cell_side_angstrom": 11.019, "positions_angstrom": {"N": [[4.95, 0.28, 0.98], [6.55, 1.63, 10.39], [5.45, 5.72, 1.95], [5.7, 4.53, 9.05], [10.53, 7.75, 2.44], [10.2, 1.72, 8.02], [0.37, 9.18, 8.58], [9.44, 2.4, 10.49], [7.69, 4.16, 10.88], [6.01, 2.73, 2.01], [8.22, 0.61, 6.2], [7.82, 0.02, 8.56], [0.95, 5.33, 3.08], [2.83, 4.43, 8.83], [1.0, 8.82, 0.32], [1.3, 3.17, 6.84], [2.77, 10.0, 10.22], [3.78, 9.08, 5.45], [7.64, 2.74, 8.19], [7.4, 0.26, 2.36], [4.22, 3.2, 0.28], [9.96, 2.68, 5.49]], "O": [[10.13, 8.93, 6.21], [2.78, 9.95, 2.04], [10.46, 6.68, 4.89], [5.6, 0.52, 6.93], [1.78, 7.64, 4.1], [6.22, 8.87, 2.03], [8.02, 5.99, 8.91], [1.2, 2.39, 9.53], [8.68, 2.66, 2.02], [0.07, 0.2, 10.35], [7.28, 10.08, 10.99], [7.57, 2.18, 4.25], [8.75, 6.9, 6.77], [1.48, 3.71, 0.97], [2.64, 1.48, 1.89], [7.13, 4.88, 6.76], [9.87, 4.53, 7.52], [8.16, 8.06, 4.42], [5.36, 10.31, 9.3], [1.35, 10.32, 6.08], [3.57, 3.8, 2.67], [9.5, 7.83, 0.03], [0.77, 6.24, 0.41], [3.59, 6.41, 5.71], [6.82, 9.17, 6.77], [1.59, 7.81, 6.67], [3.34, 0.98, 5.85], [9.85, 0.58, 3.91], [10.05, 4.67, 1.2], [4.08, 8.06, 8.74], [3.49, 1.95, 8.24], [3.91, 5.75, 10.71], [4.42, 0.32, 3.63], [3.27, 10.39, 7.76], [5.19, 3.04, 6.67], [3.86, 7.94, 0.78], [6.3, 6.72, 10.73]], "Si": [[5.06, 4.13, 1.95], [8.93, 1.52, 4.9], [2.74, 7.76, 5.41], [3.04, 10.37, 6.17], [7.37, 1.89, 2.68], [3.91, 9.62, 9.02], [0.41, 6.87, 3.56], [9.33, 7.7, 5.43], [2.69, 9.09, 0.68], [10.77, 1.67, 9.63], [4.87, 6.65, 0.66], [2.84, 3.01, 1.4], [1.02, 9.88, 9.95], [6.33, 3.71, 7.62], [4.4, 1.6, 6.95], [6.69, 0.02, 9.82], [6.42, 10.33, 1.4], [6.93, 5.39, 9.99], [4.11, 4.37, 9.84], [5.43, 1.88, 0.61], [0.58, 9.1, 6.93], [10.62, 3.1, 6.93], [8.6, 1.35, 7.68], [9.07, 3.52, 0.74], [10.89, 7.63, 0.81], [7.8, 2.71, 9.9], [7.02, 10.72, 7.04], [2.16, 3.0, 8.3], [3.74, 0.23, 2.23], [8.54, 5.44, 7.42], [0.62, 5.01, 1.51]], "Sr": [[7.95, 7.08, 2.14], [5.45, 7.2, 6.99], [0.95, 1.35, 4.77], [9.77, 10.41, 1.9], [6.07, 9.73, 4.32], [2.01, 6.76, 9.12], [2.47, 4.57, 4.9], [8.86, 8.58, 8.88]]}}, "density": {"method": "The volume that VASP's r²SCAN+rVV10 gave after the learned potential's quench.", "known_error": "It was 4% from the measured density (root mean square) in 45 oxide glasses and dense films.", "g_per_cm3": 3.07}, "thermal_conductivity": {"method": "Calculated by the harmonic theory of Allen and Feldman, in r²SCAN+rVV10 without spin, by our plane-wave PAW DFT code. That relaxed the cell's atoms again at its volume, to 0.003 eV/Å, and found its force constants by perturbation theory, at 500 eV and Γ. They were interpolated to 4×4×4 wavevectors, with the long-ranged forces of the Born charges. A mode's diffusivity sums its couplings to the others by the heat flux, and we gave that sum's delta function a Gaussian's standard deviation of 1.5 meV, which is four spacings of the lower half of the modes. The modes have Bose–Einstein statistics, and the structure is frozen at every temperature. Anharmonicity, the long free paths of sound waves, any electrons' heat and a film's interfaces are left out.", "known_error": "It usually reads low, and it failed its check on films. For about 55 bulk oxide glasses at room temperature, it gave a median 0.8 of the measured value, and 0.65 to 1.1 for eight in ten. About a quarter of those were measured as diffusivities, which we multiplied by our own heat capacities. For 19 oxide and nitride films the median was 0.8 too, but that range was 0.5 to 1.6, and it predicted the changes between one laboratory's films no better than assuming none. In–Zn and In–Ga–Zn oxides read 0.45 to 0.75, and no oxide of Hf or Zr could be checked. Other temperatures are nearly unchecked, and the cold values can be much lower still, as Si₃N₄'s was at 100 K.", "at_300_k_w_per_m_k": 0.78, "along_x_y_and_z_at_300_k_w_per_m_k": [0.85, 0.763, 0.727], "by_temperature_w_per_m_k": {"100 K": 0.361, "150 K": 0.519, "200 K": 0.633, "250 K": 0.717, "300 K": 0.78, "400 K": 0.868, "500 K": 0.923, "600 K": 0.959}}, "dielectric_response": {"method": "Perturbation theory in r²SCAN+rVV10 by our DFT code, on a shifted 2×2×2 mesh, with the ions' part from the harmonic modes at Γ. One soft mode can dominate that part in a cell.", "known_error": "These weren't themselves checked against measurements. In 356 oxide cells both constants were a median 2% above those of a method in VASP, whose static constant erred by about 25% against measured oxides. That one was 1.6 to 1.8 times too high for five of nine films with much La or Zr, and only 0.4 to 0.6 of the four highest measured constants, those of Nb₂O₅, SrTa₂O₆, LaLuO₃ and a bismuth borate.", "electronic_dielectric_constant": 2.94, "static_dielectric_constant": 7.47, "mean_born_charges_e": {"N": -2.14, "O": -1.84, "Si": 3.07, "Sr": 2.48}}, "run_times": ["r²SCAN+rVV10 relaxation, perturbation theory with a field and Allen–Feldman sums in our DFT code (98 atoms): 466 s on 16 vCPUs (AMD EPYC)."]}